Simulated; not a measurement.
{"fragment": "NiCp(NO)", "formula": "NiC5H5NO", "covered_by": "Si*, 16 in the cell, or 15.3 a nm²", "abbreviations": {"Cp": "cyclopentadienyl, C5H5"}, "face": "δ-Ni₂Si(100)", "about": "Part of a network of reactions for the thermal atomic layer deposition of Ni2Si on itself. The slab was cut from the crystal at rev-vdW-DF2's lattice (a = 5.016, b = 3.715, c = 7.040 Å), and is 6.9 Å thick, with its lowest 44% of atoms held and Ni outermost. In rev-vdW-DF2 it had the lowest surface energy, by only 1 to 3%, of 57 endings of 9 low-index faces that aren't polar, each in its smallest cell, at chemical potentials midway between those of the film's equilibria with its two neighbouring solids. In rev-vdW-DF2's tests of this slab with Cl, CO and an adatom, a finer k-mesh than the energies' moved an energy of adsorption by up to 0.007 eV (0.5%), a wider cell (where the site was the same) by 0.009 eV (0.7%), and more held layers by 0.07 eV (5.0%), where the percentages are of those energies' mean size. The film is taken to be this form of the crystal, though it may grow in another, or be amorphous.", "method": "Plane-wave PAW DFT in our DFT code. rev-vdW-DF2 made the structures and vibrations, from starts that learned potentials proposed, and r²SCAN+rVV10, optB88-vdW and RPBE are single points on those structures. optB88-vdW is close kin to rev-vdW-DF2, so their agreement shows little. RPBE has no dispersion, so it binds large fragments too weakly, to the slab and to each other. A star marks what is adsorbed. Energies are electronic, with no zero-point energy unless they say so. PET-MAD ran with D3 dispersion. The slab is Ni48Si24, with its lowest 32 atoms held, in a cell of 1.05 nm² by 25 Å, with a dipole correction. Its k-mesh is 2×2 shifted for structures and 3×3 for energies, which are extrapolated from a Gaussian smearing of 0.2 eV. Each energy had a search for lower electronic states. rev-vdW-DF2's also tested for a magnet, and the other methods have spin only where it found one. In a bond or a structure the slab's atoms are marked (s) and the layer's (l), and z is from the slab's highest atom under the layer alone. Atoms count as bonded within 1.22 times the sum of their covalent radii plus 0.1 Å, and hollows of different stacking aren't told apart. Wavenumbers are with the slab held still, so by the reduced mass the stretch of a bond to one of its atoms is too low, by up to about half where that atom is much the lighter. The layer is held still too, so the stretch of a heavy atom's bond to one of its light atoms can be several times too low. The layer serves as the surface. Its atoms stay near their places in the lowest arrangement found in which all touch the slab, and none of the slab's moves by over about 1.8 Å. Each energy is taken against that layer alone. Whatever the equation names is added to the whole layer. Whether such a layer would form, or last at a process's temperature, isn't tested here.", "the_layer_alone_in_rev-vdW-DF2": {"copies_by_their_bonds": {"Si to 3 Ni and 2 Si": 5, "Si to 1 Ni": 4, "Si to 2 Ni": 3, "Si to 2 Ni and 1 Si": 2, "Si to 3 Ni and 3 Si": 1, "Si to 3 Ni": 1}, "contacts_of_bonding_length_between_copies": {"Si–Si": 23}}, "known_errors": ["Against 9 binding energies of H, O and small molecules on Ru, Rh and Ir, derived from measurements, the mean absolute error was 0.33 eV (29% of the mean size) in rev-vdW-DF2, 0.49 (43%) in r²SCAN+rVV10, 0.33 (29%) in optB88-vdW and 0.29 (25%) in RPBE. In rev-vdW-DF2, all of them were too strong. RPBE's error is mostly that of NH₃ and two alkanes, which it binds too weakly or not at all. In rev-vdW-DF2, 7 differences between them of over 0.2 eV (0.61 on average) were 25% off, and 100% had the right sign. So rev-vdW-DF2 missed our pass mark (0.2 eV and 25%, with differences under 50% off and 85% right in sign). Trends between faces are barely tested. No measured case had a halogen, a precursor or a large ligand, or was on Mo or a compound.", "In all 26 whole reactions that were checked against tabulated enthalpies (of metal halides, carbonyls and RuO₄), all four methods put the way from the gaseous precursor to the film too far uphill, by a mean 1.6 to 1.9 eV a molecule (47% to 57% of the mean size). Their spread doesn't show this error, and how it's shared among the steps is unknown.", "That check is of clean faces. Among spectators only two values were checked, water's binding among O on Ru and CO's barrier to burning among O on Rh (with 0.44 of a layer, against the measured 0.5), and the mean absolute error was 0.18 eV (20% of the mean size) in rev-vdW-DF2, 0.33 (37%) in r²SCAN+rVV10, 0.18 (21%) in optB88-vdW and 0.27 (30%) in RPBE. These are too few for a pass.", "A lower arrangement may exist. A fragment that is no step's reactant has seldom had such a start.", "Of 161 random states and tops on covered faces, a search twice as long from another seed found one lower by over 0.1 eV for 29 (18%), by 1.12 eV at most, and only a higher one for 25. It found one for 1 of the 2 that had none.", "In 14 random cases with no spin in the narrower cells, VASP's r²SCAN+rVV10 gave the saddles' heights over their two ends within 0.008 eV of this program's on average (1.0% of their mean size), and 0.04 eV at worst."], "search": "The learned potential PET-MAD relaxed 112 starts, and then 96 changes to the lowest. The starts brought the free molecule down onto the layer, and as that could bond its centre to the surface, 72 more were docked. Another learned potential relaxed the lowest again, with more starts. DFT relaxed 4 of the proposed structures.", "reaction": "NiCp(NO)(g) → NiCp(NO)*", "its_energy_eV": {"covered": {"rev-vdW-DF2": -2.56, "r²SCAN+rVV10": -2.83, "optB88-vdW": -2.74, "RPBE": -1.01, "range": "1.82 eV, 80% of their mean size (0.27 eV without RPBE)", "signs": "agree"}, "clean": {"rev-vdW-DF2": -2.93, "r²SCAN+rVV10": -3.27, "optB88-vdW": -2.87, "RPBE": -1.34}}, "rise_from_the_clean_face_eV": {"rev-vdW-DF2": 0.37, "r²SCAN+rVV10": 0.44, "optB88-vdW": 0.13, "RPBE": 0.32, "range": "0.31 eV, 98% of their mean size (0.31 eV without RPBE)", "signs": "agree"}, "in_rev-vdW-DF2": {"bonded": "Ni to 2 Si; N to 2 Si; O to 1 Si", "bonded_on_the_clean_face": "Ni to 3 Ni and 2 Si; C to 1 Ni (×4); N to 1 Ni", "bonds_to_the_slab_Å": {"Ni1–Si(l)": [2.27, 2.32], "N12–Si(l)": [1.83, 1.83], "O13–Si(l)": [1.75]}, "own_bonds_Å": {"Ni1–C2": 2.1, "Ni1–C4": 2.15, "C2–C4": 1.42, "Ni1–C6": 2.17, "C4–C6": 1.44, "Ni1–C8": 2.17, "C6–C8": 1.42, "Ni1–C10": 2.06, "C2–C10": 1.45, "C8–C10": 1.43, "Ni1–N12": 1.99, "N12–O13": 1.47}, "bader_charge_e": -2.11, "bader_charges_e": {"Ni1": 0.23, "C2": -0.11, "C4": -0.1, "C6": -0.09, "C8": -0.08, "C10": -0.12, "N12": -1.22, "O13": -0.95}, "work_function_eV": {"the_layer_alone": 4.84, "with_it": 4.44}, "structure_Å": "Ni1 0.00 0.00 3.33; C2 0.05 1.54 4.76; H3 0.19 2.59 4.52; C4 1.06 0.60 5.10; H5 2.13 0.80 5.14; C6 0.42 -0.66 5.35; H7 0.93 -1.59 5.58; C8 -0.98 -0.50 5.20; H9 -1.73 -1.28 5.30; C10 -1.22 0.84 4.77; H11 -2.19 1.29 4.56; N12 0.89 -1.38 2.22; O13 1.59 -2.49 2.86; Si(l) -0.88 1.16 1.52; Si(l) -0.89 -1.38 1.76; Si(l) 1.72 -0.80 0.69; Si(l) 1.90 -3.81 1.75"}, "notes": ["NiCp(NO)* is bound differently on the clean face (Ni to 3 Ni and 2 Si; C to 1 Ni (×4); N to 1 Ni), so the two faces' values are of unlike states."], "doubts": ["Some of these results are doubtful; see the notes after them."], "notes_on_the_results": {"doubts": ["NiCp(NO)* on the clean face has a ring that lies on the slab, and holds its Ni by only one carbon, so it's well on the way to splitting."]}, "run_times": ["a search for a fragment's layers with the learned potential PET-MAD (97 atoms): 3,870 s on 16 vCPUs (AMD EPYC).", "anneals by molecular dynamics, and relaxations with a learned potential, and not DFT (88 atoms): 92 s on one shared H100.", "relaxations with a learned potential, and not DFT, 2 runs (88 to 101 atoms): 1 to 33 s each on one shared H100.", "rev-vdW-DF2 relaxation of a slab in our DFT code, 9 runs (88 to 101 atoms): 44 to 1,056 s each on 16 vCPUs (AMD EPYC, Intel Xeon).", "rev-vdW-DF2 single point on a slab in our DFT code, with a search for lower electronic states, 4 runs (88 to 101 atoms): 24 to 1,283 s each on 16 vCPUs (AMD EPYC, Intel Xeon).", "a search for a fragment's poses with the learned potential PET-MAD (101 atoms): 2,430 s on 16 vCPUs (Intel Xeon).", "r²SCAN+rVV10 single point on a slab in our DFT code, with a search for lower electronic states, 2 runs (88 to 101 atoms): 180 to 193 s each on 16 vCPUs (AMD EPYC, Intel Xeon).", "optB88-vdW single point on a slab in our DFT code, with a search for lower electronic states, 2 runs (88 to 101 atoms): 46 to 60 s each on 16 vCPUs (AMD EPYC).", "RPBE single point on a slab in our DFT code, with a search for lower electronic states, 2 runs (88 to 101 atoms): 42 to 63 s each on 16 vCPUs (AMD EPYC, Intel Xeon).", "rev-vdW-DF2 force constants of an adsorbate by finite differences in our DFT code, 3 runs (101 atoms): 450 to 751 s each on 16 vCPUs (AMD EPYC, Intel Xeon)."]}